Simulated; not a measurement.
{"title": "The residual resistivity of amorphous Ti3Al", "composition, at.%": {"Ti": 75.0, "Al": 25.0}, "the perfect crystal": "Ti3Al (D019), P6_3/mmc (194)", "series": ["The residual resistivity of amorphous Ti–Al", "The residual resistivity of Ti3Al (D019) as it loses its order", "The residual resistivity of amorphous aluminides"], "method": "The Kubo–Greenwood formula, summed by our own script on the levels and velocities of plane-wave PAW DFT in VASP 6.6.1, in r²SCAN, PBEsol and LDA, all on structures that PBEsol relaxed at 400 eV on 2×2×2 k-points. Each method has one self-consistent run on each cell, on 8 other inequivalent k-points, at 400 eV, with a Gaussian smearing of 0.1 eV and the PBE PAW datasets Al and Ti_pv. The runs have no spin, and no moments were tried. The perfect crystal was run without spin, though r²SCAN gives it moments in some of our other runs. A periodic cell conducts perfectly by itself, so each one's conductivity, as a mean over directions, was summed with an added scattering rate η of 0.1 to 0.5 eV (a Lorentzian's half width), and fitted to 1/(ρ + aη) + cη. The result is the cells' mean ρ, and the extrapolation is our own. The atoms are at rest, so it leaves out phonons, as well as grain boundaries, surfaces, spin–orbit coupling and localisation beyond the cell.", "structures found by": "Three glasses of 140 atoms in a cube were quenched on the learned potential PET-MAD-XS, which has no spin, with every mass set to 40 u. Each random packing was held at 3200 K for 4 ps, cooled to 960 K at a fixed volume, in 5 or 20 ps, and then further at zero pressure. The learned potential PET-MAD relaxed its atoms, and PBEsol then relaxed those and its volume. That is a far faster quench than any real one, and a deposited film may be less dense, differently ordered, partly crystalline or of several phases.", "our tests": "We haven't tested the size of the glass's cell, or the speed of its quench.", "lab check": "This method missed its lab check on glasses. r²SCAN (or PBEsol, for one with moments) was off by a factor of 1.5 on average, where our limit for passing is 1.35, against the measured resistivities of 14 amorphous alloys of transition metals with Si, Al or N. It was too low for 12 of them, and sevenfold too low for the richest in Si. It also put two of Ti with Si in the wrong order, among three pairs that differ only in composition. All were of two elements, only one had N, and none had Cu, Ru, Rh, Ir, B, C, O or two transition metals.", "results": {"r²SCAN": {"the residual resistivity, in µΩ·cm": 182, "the same from each cell alone, µΩ·cm": [178, 187, 181], "the same from η of 0.2 to 0.6 eV, µΩ·cm": 181, "states at the Fermi level, per eV and atom": 1.1, "energy over the perfect crystal, eV per atom": 0.207}, "PBEsol": {"the residual resistivity, in µΩ·cm": 166, "the same from each cell alone, µΩ·cm": [163, 169, 164], "the same from η of 0.2 to 0.6 eV, µΩ·cm": 165, "states at the Fermi level, per eV and atom": 1.2, "the perfect crystal's states there": 0.56, "energy over the perfect crystal, eV per atom": 0.197}, "LDA": {"the residual resistivity, in µΩ·cm": 161, "the same from each cell alone, µΩ·cm": [159, 165, 159], "the same from η of 0.2 to 0.6 eV, µΩ·cm": 161, "states at the Fermi level, per eV and atom": 1.2, "the perfect crystal's states there": 0.56, "energy over the perfect crystal, eV per atom": 0.196}}, "the methods' range, as % of their mean": 12, "the relaxed cells, in PBEsol": {"density, g/cm³": 4.28, "the perfect crystal's density, g/cm³": 4.38, "swelling over the perfect crystal with as many atoms, % by volume (unsure by 0.5 points or more)": 2.4, "shortest and typical distance from an atom of the first element to the nearest of the second, Å": {"Al–Al": [2.43, 2.66], "Al–Ti": [2.55, 2.66], "Ti–Ti": [2.35, 2.65]}}, "the first cell": {"vectors, Å": [[13.223, 0.0, 0.0], [0.0, 13.223, 0.0], [0.0, 0.0, 13.223]], "atoms, Å": [["Al", 11.5, 11.27, 9.87], ["Al", 11.71, 9.06, 8.62], ["Al", 8.86, 11.39, 12.17], ["Al", 8.53, 8.86, 2.7], ["Al", 8.62, 2.09, 7.22], ["Al", 3.32, 11.33, 4.53], ["Al", 7.11, 3.96, 6.24], ["Al", 3.43, 3.98, 3.27], ["Al", 8.78, 11.4, 9.35], ["Al", 13.07, 7.94, 3.32], ["Al", 11.67, 2.57, 1.29], ["Al", 2.12, 7.68, 10.24], ["Al", 2.18, 4.95, 0.83], ["Al", 7.12, 0.17, 8.4], ["Al", 8.98, 2.31, 1.37], ["Al", 3.88, 0.65, 4.64], ["Al", 7.9, 6.74, 1.04], ["Al", 0.23, 6.3, 5.97], ["Al", 12.1, 12.13, 2.32], ["Al", 3.3, 11.47, 10.84], ["Al", 8.87, 0.07, 5.47], ["Al", 1.33, 12.8, 5.55], ["Al", 3.45, 6.73, 12.52], ["Al", 12.21, 4.28, 10.31], ["Al", 12.81, 0.26, 9.33], ["Al", 1.86, 10.2, 6.52], ["Al", 6.58, 4.33, 10.17], ["Al", 6.8, 12.29, 0.5], ["Al", 3.76, 6.58, 3.26], ["Al", 6.13, 1.94, 11.11], ["Al", 5.67, 10.88, 8.98], ["Al", 11.29, 6.83, 12.36], ["Al", 3.35, 9.72, 8.68], ["Al", 8.72, 7.13, 11.91], ["Al", 0.74, 6.89, 12.6], ["Ti", 9.73, 4.6, 5.81], ["Ti", 10.24, 0.67, 3.17], ["Ti", 11.43, 11.07, 12.95], ["Ti", 8.49, 6.05, 3.86], ["Ti", 6.34, 10.39, 2.34], ["Ti", 6.34, 1.14, 5.76], ["Ti", 5.14, 7.03, 5.61], ["Ti", 2.32, 9.39, 12.51], ["Ti", 11.13, 9.75, 3.12], ["Ti", 7.62, 3.94, 12.67], ["Ti", 10.25, 2.6, 12.04], ["Ti", 9.87, 9.05, 0.33], ["Ti", 6.55, 12.34, 11.02], ["Ti", 11.86, 4.82, 7.72], ["Ti", 2.13, 12.3, 8.33], ["Ti", 7.33, 9.35, 10.54], ["Ti", 7.47, 4.32, 2.06], ["Ti", 4.76, 8.35, 0.97], ["Ti", 10.32, 0.23, 10.8], ["Ti", 10.93, 7.12, 7.01], ["Ti", 5.51, 5.39, 7.73], ["Ti", 5.85, 4.88, 4.07], ["Ti", 8.49, 2.16, 9.95], ["Ti", 12.77, 1.22, 3.71], ["Ti", 7.43, 11.17, 6.84], ["Ti", 0.89, 3.56, 6.78], ["Ti", 12.77, 9.2, 11.39], ["Ti", 4.81, 9.87, 6.41], ["Ti", 12.79, 1.88, 11.57], ["Ti", 0.92, 3.01, 2.19], ["Ti", 4.43, 0.47, 9.46], ["Ti", 3.36, 7.25, 7.61], ["Ti", 7.61, 0.32, 2.79], ["Ti", 3.23, 3.98, 8.0], ["Ti", 6.03, 2.02, 0.82], ["Ti", 5.8, 8.17, 8.24], ["Ti", 1.26, 5.54, 8.56], ["Ti", 4.53, 4.01, 12.39], ["Ti", 12.79, 11.5, 7.34], ["Ti", 12.91, 1.18, 6.83], ["Ti", 12.53, 8.79, 0.83], ["Ti", 3.32, 1.74, 1.79], ["Ti", 2.78, 1.4, 7.34], ["Ti", 0.26, 0.6, 0.64], ["Ti", 0.95, 2.71, 9.23], ["Ti", 1.73, 12.93, 2.82], ["Ti", 1.26, 5.64, 3.52], ["Ti", 4.82, 10.73, 12.98], ["Ti", 10.03, 9.19, 10.83], ["Ti", 4.62, 12.5, 6.98], ["Ti", 0.8, 8.07, 7.83], ["Ti", 4.48, 3.16, 5.81], ["Ti", 0.69, 10.5, 3.8], ["Ti", 4.41, 0.45, 12.34], ["Ti", 9.25, 11.47, 1.77], ["Ti", 4.34, 5.92, 10.06], ["Ti", 6.11, 6.57, 12.17], ["Ti", 12.86, 4.31, 12.83], ["Ti", 2.65, 12.63, 0.26], ["Ti", 12.78, 6.86, 9.98], ["Ti", 7.4, 6.77, 9.57], ["Ti", 9.52, 4.75, 10.84], ["Ti", 10.61, 0.22, 0.32], ["Ti", 8.82, 4.61, 8.35], ["Ti", 8.2, 0.9, 12.46], ["Ti", 0.97, 10.3, 9.58], ["Ti", 12.67, 5.56, 1.78], ["Ti", 10.43, 3.93, 3.26], ["Ti", 7.86, 6.64, 6.61], ["Ti", 6.28, 7.33, 3.0], ["Ti", 11.59, 12.18, 5.03], ["Ti", 10.99, 2.41, 8.76], ["Ti", 4.7, 8.78, 10.98], ["Ti", 3.05, 10.36, 1.95], ["Ti", 3.78, 2.99, 10.3], ["Ti", 10.23, 10.61, 6.86], ["Ti", 0.3, 12.08, 11.62], ["Ti", 10.55, 7.15, 2.0], ["Ti", 11.26, 6.27, 4.38], ["Ti", 2.13, 2.43, 12.7], ["Ti", 1.86, 4.72, 11.15], ["Ti", 8.68, 8.8, 8.11], ["Ti", 4.72, 12.78, 2.22], ["Ti", 0.77, 11.02, 0.87], ["Ti", 1.84, 2.38, 4.67], ["Ti", 2.79, 5.37, 5.68], ["Ti", 10.17, 6.77, 9.46], ["Ti", 10.83, 2.11, 5.61], ["Ti", 5.79, 2.54, 8.19], ["Ti", 10.42, 13.17, 7.88], ["Ti", 9.64, 8.38, 5.19], ["Ti", 2.01, 7.85, 1.68], ["Ti", 9.96, 4.85, 0.61], ["Ti", 5.64, 2.26, 3.33], ["Ti", 12.44, 9.17, 5.74], ["Ti", 7.19, 9.28, 0.02], ["Ti", 12.72, 3.89, 4.55], ["Ti", 8.87, 10.95, 4.37], ["Ti", 5.04, 5.23, 1.3], ["Ti", 6.06, 11.79, 4.64], ["Ti", 8.31, 2.6, 4.2], ["Ti", 1.99, 0.65, 10.71], ["Ti", 7.03, 9.06, 5.14], ["Ti", 4.54, 9.1, 3.79], ["Ti", 2.14, 8.05, 4.84]]}, "notes_on_the_results": {"doubts": ["A glass began to crystallise in its first quench, and was cooled again faster."]}, "run_times": ["melting and quenching, on the learned potential PET-MAD-XS, 3 runs (140 atoms): 885 to 1,102 s each on 4 vCPUs (AMD EPYC).", "relaxations with the learned potential PET-MAD, and not DFT, 4 runs (140 to 192 atoms): 24 to 55 s each on 4 vCPUs (AMD EPYC).", "PBEsol relaxation, in VASP, 6 runs (140 to 192 atoms): 507 to 3,796 s each on 32 vCPUs (AMD EPYC, Intel Xeon).", "r²SCAN single point with optical matrix elements, in VASP, 6 runs (140 to 192 atoms): 1,476 to 5,019 s each on 32 vCPUs (AMD EPYC).", "PBEsol single point with optical matrix elements, in VASP, 6 runs (140 to 192 atoms): 1,055 to 4,231 s each on 32 vCPUs (AMD EPYC, Intel Xeon).", "LDA single point with optical matrix elements, in VASP, 6 runs (140 to 192 atoms): 982 to 3,171 s each on 32 vCPUs (AMD EPYC, Intel Xeon)."]}